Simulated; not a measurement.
{"formula": "K3Fe5(PO4)6", "space_group": "C2/c", "property": "electric field gradients and quadrupole couplings", "method": {"name": "r²SCAN+U (U = 2.5 eV on Fe)", "program": "dft", "known_error": "In our tests on 74 crystals, none a known magnet or with a U, 83 quadrupole couplings lay typically 10% from the measured ones, but small ones can be far off, and in four salts with nearly degenerate d orbitals Fe's Mössbauer splittings were mostly 1.6 to 3 times too large."}, "notes": ["The gradients are for atoms at rest. Vzz is the tensor's principal value of largest size. A coupling is the size of eQVzz/h, for the isotope's tabulated quadrupole moment Q (Stone, IAEA, INDC(NDS)-0833, 2021). A site's number counts its element's sites in the structure's order.", "The remaining notes are on the crystal's structure and ground state.", "In our tests on oxides, the gap in r²SCAN with a U missed measured ones by 0.5 eV on average, and was about as often too wide as too narrow.", "r²SCAN+U can choose the wrong magnetic order, or give one to a crystal that really has none."], "caution": "Some of these results are doubtful; see the notes after them.", "structure": {"cell": {"a": 6.484, "b": 31.124, "c": 10.731, "beta": 90.14}, "sites": [["K", "4e", 0, 0.5596, 0.25], ["K", "8f", 0.1479, 0.1382, 0.5133], ["Fe", "4c", 0.25, 0.25, 0], ["Fe", "4e", 0, 0.307, 0.25], ["Fe", "4e", 0, 0.6895, 0.25], ["Fe", "8f", 0.2468, 0.4501, 0.078], ["P", "4e", 0, 0.2184, 0.25], ["P", "4e", 0, 0.7784, 0.25], ["P", "8f", 0.1463, 0.3511, 0.002], ["P", "8f", 0.2472, 0.4696, 0.3765], ["O", "8f", 0.0043, 0.347, 0.1148], ["O", "8f", 0.013, 0.3529, 0.8826], ["O", "8f", 0.0373, 0.2547, 0.8592], ["O", "8f", 0.0381, 0.2517, 0.1413], ["O", "8f", 0.0552, 0.055, 0.5934], ["O", "8f", 0.0643, 0.4437, 0.4277], ["O", "8f", 0.1881, 0.1941, 0.7246], ["O", "8f", 0.1885, 0.809, 0.7775], ["O", "8f", 0.2066, 0.1874, 0.0024], ["O", "8f", 0.2278, 0.1076, 0.9901], ["O", "8f", 0.2259, 0.4782, 0.2351], ["O", "8f", 0.2489, 0.4848, 0.9336]], "relaxed_in": "r²SCAN+U (U = 2.5 eV on Fe)", "starting_structure": "a measured one from the Crystallography Open Database"}, "values": {"sites": {"K1": {"Vzz_1e21_V_per_m2": 2.25, "asymmetry": 0.37, "isotope": "39K", "quadrupole_coupling_size_MHz": 3.29, "highest_NQR_line_MHz": 1.68}, "K2": {"Vzz_1e21_V_per_m2": -3.22, "asymmetry": 0.53, "Vzz_axis": "towards a neighbouring O", "isotope": "39K", "quadrupole_coupling_size_MHz": 4.7, "highest_NQR_line_MHz": 2.45}, "Fe1": {"Vzz_1e21_V_per_m2": 4.79, "asymmetry": 0.77}, "Fe2": {"Vzz_1e21_V_per_m2": 3.05, "asymmetry": 0.61}, "Fe3": {"Vzz_1e21_V_per_m2": 1.66, "asymmetry": 0.16}, "Fe4": {"Vzz_1e21_V_per_m2": 3.82, "asymmetry": 0.71}, "P1": {"Vzz_1e21_V_per_m2": -3.16, "asymmetry": 0.84}, "P2": {"Vzz_1e21_V_per_m2": -3.18, "asymmetry": 0.86}, "P3": {"Vzz_1e21_V_per_m2": 1.03, "asymmetry": 0.57}, "P4": {"Vzz_1e21_V_per_m2": -1.64, "asymmetry": 0.48}, "O1": {"Vzz_1e21_V_per_m2": 8.92, "asymmetry": 0.26, "isotope": "17O", "quadrupole_coupling_size_MHz": 5.52, "highest_NQR_line_MHz": 1.64}, "O2": {"Vzz_1e21_V_per_m2": 8.55, "asymmetry": 0.46, "isotope": "17O", "quadrupole_coupling_size_MHz": 5.29, "highest_NQR_line_MHz": 1.53}, "O3": {"Vzz_1e21_V_per_m2": 8.37, "asymmetry": 0.84, "isotope": "17O", "quadrupole_coupling_size_MHz": 5.18, "highest_NQR_line_MHz": 1.41}, "O4": {"Vzz_1e21_V_per_m2": 8.75, "asymmetry": 0.72, "isotope": "17O", "quadrupole_coupling_size_MHz": 5.42, "highest_NQR_line_MHz": 1.5}, "O5": {"Vzz_1e21_V_per_m2": 9.67, "asymmetry": 0.15, "isotope": "17O", "quadrupole_coupling_size_MHz": 5.99, "highest_NQR_line_MHz": 1.79}, "O6": {"Vzz_1e21_V_per_m2": 9.44, "asymmetry": 0.22, "isotope": "17O", "quadrupole_coupling_size_MHz": 5.84, "highest_NQR_line_MHz": 1.74}, "O7": {"Vzz_1e21_V_per_m2": 9.53, "asymmetry": 0.21, "isotope": "17O", "quadrupole_coupling_size_MHz": 5.9, "highest_NQR_line_MHz": 1.76}, "O8": {"Vzz_1e21_V_per_m2": 9.76, "asymmetry": 0.24, "isotope": "17O", "quadrupole_coupling_size_MHz": 6.04, "highest_NQR_line_MHz": 1.79}, "O9": {"Vzz_1e21_V_per_m2": 9.1, "asymmetry": 0.44, "isotope": "17O", "quadrupole_coupling_size_MHz": 5.63, "highest_NQR_line_MHz": 1.63}, "O10": {"Vzz_1e21_V_per_m2": 9.25, "asymmetry": 0.2, "isotope": "17O", "quadrupole_coupling_size_MHz": 5.72, "highest_NQR_line_MHz": 1.7}, "O11": {"Vzz_1e21_V_per_m2": 9.87, "asymmetry": 0.48, "isotope": "17O", "quadrupole_coupling_size_MHz": 6.11, "highest_NQR_line_MHz": 1.76}, "O12": {"Vzz_1e21_V_per_m2": 9.79, "asymmetry": 0.33, "isotope": "17O", "quadrupole_coupling_size_MHz": 6.06, "highest_NQR_line_MHz": 1.78}}}, "ground_state": {"method": "r²SCAN+U", "program": "dft", "energy_above_hull_meV_per_atom": 0, "magnetic_order": "antiferromagnetic"}, "notes_on_the_results": {"notes": ["The gradients are those of the magnetic state, whose order, uneven filling of the orbitals or slight distortion can give a site a gradient or an asymmetry that the structure's symmetry forbids. Where it makes a site's atoms differ, the largest is given. Vzz runs from +0.96 to +1.03 at P3. An NQR line leaves out the hyperfine field of that order, which would split it.", "Where the asymmetry is near 1, Vzz's sign and axis say little.", "The remaining notes are on the crystal's structure and ground state.", "A non-collinear magnetic order, of which none was calculated, is likely to be lower."]}, "run_times": {"this_property": ["r²SCAN+U single point with electric field gradients (152 atoms, 18 k-points, spin-polarised): 8.7 min on 32 vCPUs (AMD EPYC)."]}}